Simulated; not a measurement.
{"material": "amorphous SiO₂/largely crystalline HfO₂ with an oxide layer of 50% Eu and 50% La", "family": "dipole layers between amorphous silica and largely crystalline hafnia", "design": {"dopant": "La", "codopant": "Eu", "share": 50}, "added_cations_1e14_per_cm2": {"Eu": 3.63, "La": 3.63}, "method": "Learned potentials made this structure. NEP89 quenched the two films, and PET-MAD relaxed them, and then, with every mass set to 25 u, melted the middle of the stack at 5000 K, held it at 3200 K for 4.5 ps, cooled it to 1400 K in 9 ps and then to 100 K, and relaxed it. r²SCAN in VASP at 420 eV (PAW, Γ point, dipole correction) then relaxed it for up to 12 steps, towards 0.12 eV/Å. Atoms tagged 0 stayed where the potentials put them, and those tagged 2 moved as one body. A threshold shift is the vacuum step of a blank, which is the same stack with a layer of HfO₂, less this stack's. The learned potential is poor for open 4f shells, so it melted Y in place of Eu, and only the DFT relaxation tells the two apart. There Eu is trivalent, with its 4f electrons held in the core, so their levels are left out of the gap. Our DFT code has no PAW file of Eu, Gd or Yb with 4f in the core, so VASP calculated these cells. The undoped ones are our DFT code's.", "check_against_measurements": "This method missed its check: for six elements, differences between mean shifts were 0.32 V off, where 0.25 was allowed and predicting no change gives 0.44. That supports a large change's direction, and not its size. The other quantities are unchecked. No measured shift was compared for Eu.", "limits": "There is no silicon channel, gate metal or fixed charge, and the layer was put at the interface by hand. The potentials have no explicit long-range electrostatics. PET-MAD's energies favour large dipoles more than r²SCAN's do, so it probably exaggerates differences between layers. The slab's free faces can set its gap. The melt's height is fixed by an assumed volume for each oxide, which the added thickness mostly repeats.", "note": "This is one small glass. Its step scatters from glass to glass by 0.6 to 1.2 V, depending on the layer, so only the mean of many is a prediction. A state's shares are of its weight inside VASP's PAW spheres, and another division would give other shares.", "zero_of_the_shifts": "The blank only adds HfO₂ to HfO₂, which should shift nothing, yet its vacuum step lies 0.26 ± 0.05 V from that of the stack with no layer, for an unknown cause. So the zero of these shifts is unsure by about that much, and those from the blank were mostly more negative than the measured ones.", "threshold_shift_of_all_cells_V": {"mean": -0.536, "standard_error": 0.068, "cells": 127, "mean_from_the_stack_with_no_layer": -0.275}, "r2SCAN": {"vacuum_step_hafnia_less_silica_eV": -1.197, "slab_gap_eV": 4.209, "highest_filled_state_shares": {"O": 0.92, "Si": 0.0, "Hf": 0.08, "Eu": 0.0, "La": 0.0}, "lowest_empty_state_shares": {"O": 0.12, "Si": 0.0, "Hf": 0.58, "Eu": 0.0, "La": 0.3}, "threshold_shift_V": -0.802, "largest_force_left_eV_per_angstrom": 0.259, "dopants": {"Eu": {"effective_coordination_number": 4.88, "oxygen_bond_angstrom": 2.266, "share_of_its_oxygens_on_Si": 0.67, "share_of_its_oxygens_on_Hf": 0.33}, "La": {"effective_coordination_number": 5.49, "oxygen_bond_angstrom": 2.465, "share_of_its_oxygens_on_Si": 0.25, "share_of_its_oxygens_on_Hf": 0.75}}, "Si_O_Si_bridges": 42, "oxygens_on_one_Si": 12, "O_O_bonds": 0}, "HSE06_on_that_structure": {"slab_gap_eV": 5.296}, "structure_from_the_learned_potentials": {"cell_angstrom": [10.5, 10.5, 29.0], "elements": "O O O O Si O O Si O O O Si O O Si O O Si O O O O O O O O O O Si O Si O Si O O Si O Si O O O O Si O Si O O Si O O Si Si Si O O Si O O O O O Si Si O Si Si O Si Si Si O O O O O O O O O O O Hf Hf O Hf Hf O O O O O O O O O O O O O Hf O Hf O Hf O O O Hf O O O O Hf O O O O O Hf O Hf O Hf Hf Hf Hf Hf Hf Hf Hf O O O Hf Hf O O Hf O O O Hf O Hf O Eu O O Eu La O La O La O O Eu O O O O O Eu La", "tags": "10111101010011110011001101001001100010001001010101010111000000010100100111211111222121211122212122222212121112221111221211211111212212222222111211111111111111111111", "positions_angstrom": [[1.042, 1.733, 9.848], [8.316, 8.392, 5.28], [5.243, 3.45, 11.182], [1.074, 4.051, 13.686], [1.207, 9.504, 12.306], [0.064, 6.094, 12.273], [6.318, 6.711, 5.101], [3.978, 3.663, 10.132], [1.421, 1.264, 5.355], [5.969, 0.966, 10.208], [6.534, 1.057, 5.78], [5.37, 5.598, 5.793], [3.852, 9.976, 9.972], [4.362, 4.985, 9.277], [8.615, 9.059, 11.401], [9.716, 2.515, 12.214], [9.181, 1.003, 5.422], [1.27, 0.757, 8.652], [7.618, 9.859, 12.387], [7.34, 2.468, 11.903], [0.269, 9.429, 5.556], [5.67, 9.144, 5.588], [8.338, 7.5, 11.938], [3.238, 7.476, 8.999], [2.613, 5.385, 7.396], [4.47, 8.175, 13.819], [7.86, 4.992, 7.958], [8.038, 2.604, 7.138], [3.786, 6.683, 14.046], [3.978, 0.631, 5.556], [2.709, 4.539, 6.012], [9.346, 6.17, 9.913], [2.667, 8.841, 9.777], [3.137, 3.019, 6.309], [5.168, 0.045, 7.854], [8.206, 8.943, 8.18], [1.437, 9.632, 9.075], [0.126, 0.5, 5.939], [1.202, 4.577, 5.42], [2.591, 0.856, 7.725], [2.64, 3.89, 10.924], [9.595, 8.329, 7.602], [6.825, 8.054, 5.863], [3.641, 6.371, 15.639], [2.78, 1.459, 6.224], [4.033, 2.23, 9.282], [8.992, 4.563, 5.618], [9.174, 6.179, 11.52], [10.44, 6.802, 5.628], [5.083, 1.297, 12.726], [10.389, 5.257, 6.1], [0.939, 5.644, 13.598], [3.793, 6.082, 8.237], [10.15, 9.482, 11.77], [9.096, 3.627, 9.82], [5.823, 1.948, 11.484], [3.939, 5.173, 5.124], [8.042, 10.459, 7.615], [7.034, 8.044, 7.492], [0.086, 0.824, 7.551], [4.993, 6.322, 7.194], [9.786, 8.22, 5.986], [7.77, 4.099, 6.608], [8.27, 9.042, 9.811], [9.235, 4.966, 8.827], [4.659, 0.7, 9.244], [6.305, 4.276, 5.95], [5.329, 0.082, 6.23], [8.662, 3.307, 11.349], [7.97, 1.132, 6.503], [10.423, 5.112, 7.735], [2.137, 8.533, 11.314], [4.636, 6.989, 20.355], [10.288, 1.346, 14.991], [5.872, 7.016, 23.844], [5.114, 3.348, 15.728], [6.884, 6.824, 19.317], [3.411, 5.206, 18.688], [2.073, 0.414, 19.941], [1.461, 9.23, 13.884], [8.634, 1.764, 22.082], [1.914, 8.761, 23.471], [4.501, 0.012, 22.371], [3.281, 0.628, 15.384], [9.748, 3.514, 22.371], [5.457, 5.304, 19.555], [5.913, 5.259, 21.888], [8.592, 5.046, 16.889], [6.764, 1.902, 17.439], [7.323, 4.145, 19.079], [8.314, 7.01, 23.897], [3.062, 0.012, 23.895], [3.385, 5.262, 22.083], [8.952, 7.488, 17.688], [0.621, 7.014, 23.843], [2.03, 3.081, 19.85], [5.872, 3.512, 23.846], [0.664, 8.76, 21.886], [3.062, 3.512, 23.899], [1.914, 5.262, 23.471], [8.313, 0.011, 23.895], [7.166, 8.761, 23.472], [0.643, 9.119, 18.357], [1.914, 1.76, 23.471], [4.854, 0.121, 20.299], [0.662, 5.262, 21.884], [1.877, 7.068, 20.15], [9.262, 8.834, 19.229], [6.091, 0.018, 15.024], [3.385, 1.763, 22.082], [8.636, 8.761, 22.082], [8.634, 5.263, 22.081], [1.673, 5.172, 19.805], [2.201, 3.657, 16.48], [5.632, 5.135, 17.498], [9.487, 7.13, 20.233], [8.313, 3.513, 23.898], [5.912, 1.754, 21.889], [6.963, 3.781, 16.853], [0.662, 1.753, 21.887], [2.23, 8.882, 19.591], [4.047, 1.526, 17.869], [7.165, 1.76, 23.473], [5.654, 8.662, 19.701], [8.923, 6.913, 15.737], [3.745, 4.763, 16.723], [0.434, 1.772, 19.655], [5.016, 1.351, 16.169], [4.499, 3.513, 22.375], [3.623, 1.74, 19.721], [3.062, 7.012, 23.896], [5.913, 8.76, 21.888], [4.791, 5.627, 13.372], [9.751, 0.013, 22.369], [7.165, 5.262, 23.473], [3.385, 8.762, 22.081], [0.622, 3.514, 23.84], [4.5, 7.014, 22.372], [5.872, 0.013, 23.844], [0.621, 0.012, 23.843], [9.616, 0.194, 20.189], [8.712, 5.721, 18.892], [4.811, 3.384, 20.241], [9.751, 7.013, 22.369], [1.973, 0.467, 12.227], [3.712, 10.243, 13.502], [8.637, 8.758, 15.086], [7.695, 3.269, 14.958], [1.355, 2.518, 11.846], [1.091, 10.457, 16.112], [7.318, 6.385, 14.637], [7.38, 1.752, 19.822], [2.293, 6.497, 13.446], [8.324, 1.122, 14.028], [0.049, 6.073, 14.935], [0.171, 5.15, 18.588], [6.747, 8.547, 14.04], [8.259, 4.844, 11.948], [0.239, 1.66, 17.699], [7.371, 9.634, 19.164], [3.94, 8.823, 18.622], [9.592, 3.154, 20.243], [6.538, 4.579, 13.554], [0.113, 3.538, 16.052]]}, "structure_after_r2SCAN": {"cell_angstrom": [10.5, 10.5, 29.0], "elements": "O O O O Si O O Si O O O Si O O Si O O Si O O O O O O O O O O Si O Si O Si O O Si O Si O O O O Si O Si O O Si O O Si Si Si O O Si O O O O O Si Si O Si Si O Si Si Si O O O O O O O O O O O Hf Hf O Hf Hf O O O O O O O O O O O O O Hf O Hf O Hf O O O Hf O O O O Hf O O O O O Hf O Hf O Hf Hf Hf Hf Hf Hf Hf Hf O O O Hf Hf O O Hf O O O Hf O Hf O Eu O O Eu La O La O La O O Eu O O O O O Eu La", "tags": "10111101010011110011001101001001100010001001010101010111000000010100100111211111222121211122212122222212121112221111221211211111212212222222111211111111111111111111", "positions_angstrom": [[1.12, 1.735, 9.854], [8.316, 8.392, 5.28], [5.583, 3.446, 10.973], [1.345, 3.928, 13.586], [1.328, 9.274, 12.26], [0.291, 5.994, 12.196], [6.318, 6.711, 5.101], [4.167, 3.651, 10.135], [1.421, 1.264, 5.355], [6.042, 0.843, 10.19], [6.534, 1.057, 5.78], [5.37, 5.598, 5.793], [3.882, 9.952, 9.995], [4.385, 4.994, 9.265], [8.73, 8.929, 11.356], [9.95, 2.368, 12.099], [9.181, 1.003, 5.422], [1.27, 0.757, 8.652], [7.727, 9.722, 12.322], [7.589, 2.318, 11.777], [0.269, 9.429, 5.556], [5.67, 9.144, 5.588], [8.502, 7.378, 11.957], [3.278, 7.498, 8.918], [2.613, 5.385, 7.396], [4.724, 7.974, 13.647], [7.86, 4.992, 7.958], [8.038, 2.604, 7.138], [4.055, 6.505, 13.961], [3.978, 0.631, 5.556], [2.709, 4.539, 6.012], [9.406, 6.141, 9.917], [2.691, 8.814, 9.72], [3.137, 3.019, 6.309], [5.168, 0.045, 7.854], [8.206, 8.943, 8.18], [1.455, 9.633, 9.074], [0.126, 0.5, 5.939], [1.202, 4.577, 5.42], [2.591, 0.856, 7.725], [2.931, 3.81, 11.081], [9.595, 8.329, 7.602], [6.825, 8.054, 5.863], [3.898, 6.269, 15.57], [2.78, 1.459, 6.224], [4.126, 2.208, 9.288], [8.992, 4.563, 5.618], [9.354, 6.06, 11.53], [10.44, 6.802, 5.628], [5.286, 1.457, 12.692], [10.389, 5.257, 6.1], [1.247, 5.523, 13.46], [3.793, 6.082, 8.237], [10.264, 9.363, 11.718], [9.19, 3.575, 9.729], [6.05, 1.93, 11.38], [3.939, 5.173, 5.124], [8.042, 10.459, 7.615], [7.034, 8.044, 7.492], [0.086, 0.824, 7.551], [4.993, 6.322, 7.194], [9.786, 8.22, 5.986], [7.77, 4.099, 6.608], [8.305, 8.957, 9.798], [9.235, 4.966, 8.827], [4.701, 0.672, 9.252], [6.305, 4.276, 5.95], [5.329, 0.082, 6.23], [8.895, 3.184, 11.268], [7.97, 1.132, 6.503], [10.423, 5.112, 7.735], [2.214, 8.341, 11.214], [5.35, 6.507, 20.042], [10.85, 1.105, 14.724], [6.627, 6.514, 23.508], [5.682, 3.133, 15.457], [7.605, 6.31, 19.091], [4.085, 4.721, 18.442], [2.775, -0.087, 19.643], [1.544, 8.885, 13.793], [9.389, 1.262, 21.746], [2.669, 8.259, 23.135], [5.256, -0.49, 22.036], [3.69, 0.384, 14.975], [10.503, 3.012, 22.035], [6.137, 4.814, 19.276], [6.668, 4.757, 21.552], [9.175, 4.646, 16.677], [7.207, 1.511, 17.159], [7.974, 3.65, 18.782], [9.069, 6.508, 23.561], [3.817, -0.49, 23.559], [4.14, 4.761, 21.747], [9.584, 7.041, 17.523], [1.376, 6.512, 23.507], [2.734, 2.587, 19.53], [6.627, 3.01, 23.51], [1.419, 8.258, 21.55], [3.817, 3.01, 23.563], [2.669, 4.76, 23.135], [9.068, -0.491, 23.559], [7.921, 8.259, 23.136], [1.311, 8.631, 18.114], [2.67, 1.258, 23.135], [5.611, -0.348, 19.96], [1.418, 4.761, 21.549], [2.604, 6.557, 19.829], [9.982, 8.33, 19.022], [6.472, -0.227, 14.787], [4.14, 1.261, 21.746], [9.391, 8.259, 21.746], [9.389, 4.761, 21.745], [2.337, 4.671, 19.499], [2.922, 3.332, 16.156], [6.258, 4.819, 17.23], [10.25, 6.597, 19.957], [9.068, 3.012, 23.562], [6.667, 1.252, 21.553], [7.535, 3.39, 16.644], [1.417, 1.251, 21.551], [2.929, 8.375, 19.287], [4.537, 0.969, 17.535], [7.92, 1.258, 23.137], [6.37, 8.167, 19.386], [9.308, 6.59, 15.602], [4.338, 4.567, 16.456], [1.135, 1.293, 19.368], [5.394, 1.099, 15.802], [5.254, 3.011, 22.039], [4.296, 1.239, 19.402], [3.817, 6.51, 23.56], [6.668, 8.258, 21.552], [5.077, 5.404, 13.403], [10.506, -0.489, 22.034], [7.92, 4.76, 23.137], [4.14, 8.26, 21.746], [1.377, 3.012, 23.505], [5.255, 6.512, 22.036], [6.627, -0.489, 23.508], [1.376, -0.49, 23.507], [10.332, -0.286, 19.895], [9.395, 5.214, 18.662], [5.52, 2.862, 19.908], [10.506, 6.511, 22.034], [2.135, 0.2, 12.164], [4.123, 10.05, 13.041], [8.966, 8.442, 15.023], [8.252, 2.9, 14.79], [1.633, 2.342, 11.939], [1.606, 10.082, 15.865], [7.684, 6.01, 14.573], [7.98, 1.174, 19.457], [2.621, 6.313, 13.248], [8.805, 0.838, 13.911], [0.486, 5.965, 14.836], [0.863, 4.671, 18.243], [7.051, 8.199, 13.955], [8.522, 4.69, 11.938], [0.823, 1.253, 17.435], [8.086, 9.149, 18.879], [4.65, 8.325, 18.344], [10.363, 2.738, 19.938], [6.768, 4.185, 13.515], [0.747, 3.25, 15.893]]}, "run_times": ["melt and quench of 2 cells with the learned potential PET-MAD, 64 runs (164 atoms): 2,066 to 4,894 s each on 4 vCPUs (AMD EPYC, Intel Xeon).", "r²SCAN relaxation in VASP, 127 runs (164 atoms): 2,316 to 6,812 s each on 16 vCPUs (AMD EPYC, Intel Xeon).", "HSE06 single point in VASP, 4 runs (164 atoms): 1,960 to 2,099 s each on 16 vCPUs (AMD EPYC)."]}